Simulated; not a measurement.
{"formula": "Pt5Cu4Ga", "space_group": "P4/mmm", "property": "electric field gradients and quadrupole couplings", "method": {"name": "r²SCAN", "program": "dft", "known_error": "These runs use's own PAW data, which differ from the ground state's."}, "notes": ["The gradients are for atoms at rest. Vzz is the tensor's principal value of largest size. A coupling is the size of eQVzz/h, for the isotope's tabulated quadrupole moment Q (Stone, IAEA, INDC(NDS)-0833, 2021). A site's number counts its element's sites in the structure's order.", "Spin–orbit coupling is left out, which can move the gradients at and beside Pt. In our tests it moved some heavy elements' by next to nothing, and Bi's in Bi₂Se₃ by over half."], "caution": "Some of these results are doubtful; see the notes after them.", "structure": {"cell": {"a": 2.806, "c": 17.349}, "sites": [["Pt", "1a", 0, 0, 0], ["Pt", "2g", 0, 0, 0.1985], ["Pt", "2g", 0, 0, 0.4005], ["Cu", "2h", 0.5, 0.5, 0.0992], ["Cu", "2h", 0.5, 0.5, 0.2968], ["Ga", "1d", 0.5, 0.5, 0.5]], "relaxed_in": "r²SCAN", "starting_structure": "a calculated one from the Alexandria database"}, "values": {"sites": {"Pt1": {"Vzz_1e21_V_per_m2": 1.79, "asymmetry": 0.0, "Vzz_axis": "along c"}, "Pt2": {"Vzz_1e21_V_per_m2": 3.62, "asymmetry": 0.0, "Vzz_axis": "along c"}, "Pt3": {"Vzz_1e21_V_per_m2": 15.2, "asymmetry": 0.0, "Vzz_axis": "along c"}, "Cu1": {"Vzz_1e21_V_per_m2": -0.36, "asymmetry": 0.0, "isotope": "63Cu", "quadrupole_coupling_size_MHz": 1.93, "highest_NQR_line_MHz": 0.966}, "Cu2": {"Vzz_1e21_V_per_m2": -0.02}, "Ga": {"Vzz_1e21_V_per_m2": -4.9, "asymmetry": 0.0, "isotope": "69Ga", "quadrupole_coupling_size_MHz": 20.3, "highest_NQR_line_MHz": 10.1}}}, "ground_state": {"method": "r²SCAN", "program": "dft", "energy_above_hull_meV_per_atom": 50, "magnetic_order": "none"}, "notes_on_the_results": {"notes": ["At Pt1, a coarser mesh of k-points changes the gradient by 9%.", "By Löwdin's projections in the DFT code, Pt1's d orbitals hold 9.18 electrons, and dxy + dx²−y² − (dxz + dyz)/2 − dz² is −0.15, with z along the axis of Vzz; Pt2's d orbitals hold 9.19 electrons, and dxy + dx²−y² − (dxz + dyz)/2 − dz² is −0.14, with z along the axis of Vzz; Pt3's d orbitals hold 9.09 electrons, and dxy + dx²−y² − (dxz + dyz)/2 − dz² is −0.05, with z along the axis of Vzz. These counts move charge from anions to cations, so they compare only between sites with like neighbours, and to about 0.03 electron. A positive imbalance makes Vzz more positive, but uneven p orbitals, which aren't counted, often outweigh it.", "The gradient at Pt1, Pt2 and Pt3 is what is left of large parts that cancel.", "At Cu1, Cu2 and Ga, a coarser mesh of k-points may change the gradient by up to a quarter, or by 0.04 × 10²¹ V/m² where it is small.", "We haven't compared a gradient at Pt1, Pt2 and Pt3 with measurement, so the known error doesn't cover it.", "At Cu2 the asymmetry comes out as 0.00, and 63Cu's coupling and highest NQR line as 0.133 and 0.066 MHz. Only Vzz is given as a value, and it shows only that the gradient is near zero, since in a metal so small a one may be mostly the k-mesh's noise."]}, "run_times": {"this_property": ["r²SCAN single point with electric field gradients (10 atoms, 2,904 k-points): 2.3 min on 4 vCPUs (Intel Xeon).", "r²SCAN single point with electric field gradients on a coarser k-mesh as a check (10 atoms, 1,352 k-points): 1.9 min on 4 vCPUs (Intel Xeon).", "r²SCAN single point (10 atoms, 676 k-points): 22 s on 4 vCPUs (AMD EPYC).", "Together these used 18 vCPU-minutes."]}}